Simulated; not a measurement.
{"formula": "Ba2ThPuS6", "space_group": "P2_1/c", "property": "electric field gradients and quadrupole couplings", "method": {"name": "r²SCAN+rVV10", "program": "dft", "known_error": "In our tests on 74 crystals, none a known magnet or with a U, 83 quadrupole couplings lay typically 10% from the measured ones, but small ones can be far off, and in four salts with nearly degenerate d orbitals Fe's Mössbauer splittings were mostly 1.6 to 3 times too large."}, "notes": ["The gradients are for atoms at rest. Vzz is the tensor's principal value of largest size. A coupling is the size of eQVzz/h, for the isotope's tabulated quadrupole moment Q (Stone, IAEA, INDC(NDS)-0833, 2021). A site's number counts its element's sites in the structure's order.", "Spin–orbit coupling is left out, which can move the gradients at and beside Th and Pu. In our tests it moved some heavy elements' by next to nothing, and Bi's in Bi₂Se₃ by over half.", "We haven't compared a gradient at Th with measurement, so the known error doesn't cover it.", "The gradients are those of the magnetic state, whose order, uneven filling of the orbitals or slight distortion can give a site a gradient or an asymmetry that the structure's symmetry forbids. Where it makes a site's atoms differ, the largest is given. An NQR line leaves out the hyperfine field of that order, which would split it.", "The remaining notes are on the crystal's structure and ground state.", "A partly filled 5f shell has several states in r²SCAN, and a calculation can end in one that is up to 0.1 eV per atom above the lowest, with another gap and another ranking of the magnetic orders.", "r²SCAN puts the filled 5f levels of plutonium too high and the empty ones too low, so the real gap may be much wider than r²SCAN's.", "r²SCAN+rVV10 can choose the wrong magnetic order, or give one to a crystal that really has none."], "caution": "Some of these results are doubtful; see the notes after them.", "structure": {"cell": {"a": 7.207, "b": 7.599, "c": 12.652, "beta": 124.46}, "sites": [["Ba", "4e", 0.2702, 0.0658, 0.7508], ["Th", "2a", 0, 0, 0], ["Pu", "2d", 0.5, 0, 0.5], ["S", "4e", 0.1597, 0.0295, 0.2543], ["S", "4e", 0.2539, 0.6979, 0.0513], ["S", "4e", 0.3562, 0.203, 0.0476]], "relaxed_in": "r²SCAN+rVV10", "starting_structure": "a calculated one from the Alexandria database"}, "values": {"sites": {"Ba": {"Vzz_1e21_V_per_m2": -4.95, "asymmetry": 0.07, "isotope": "137Ba", "quadrupole_coupling_size_MHz": 28.2, "highest_NQR_line_MHz": 14.1}, "Th": {"Vzz_1e21_V_per_m2": -4.2, "asymmetry": 0.61, "isotope": "229Th", "quadrupole_coupling_size_MHz": 316, "highest_NQR_line_MHz": 89.2}, "Pu": {"Vzz_1e21_V_per_m2": null}, "S1": {"Vzz_1e21_V_per_m2": 1.24, "asymmetry": 0.5, "Vzz_axis": "at 47° to its shortest bond (to Pu)", "isotope": "33S", "quadrupole_coupling_size_MHz": 2.08, "highest_NQR_line_MHz": 1.08}, "S2": {"Vzz_1e21_V_per_m2": 1.92, "asymmetry": 0.69, "Vzz_axis": "at 68° to its shortest bond (to Pu)", "isotope": "33S", "quadrupole_coupling_size_MHz": 3.22, "highest_NQR_line_MHz": 1.73}, "S3": {"Vzz_1e21_V_per_m2": -2.21, "asymmetry": 0.86, "Vzz_axis": "at 69° to its shortest bond (to Pu)", "isotope": "33S", "quadrupole_coupling_size_MHz": 3.7, "highest_NQR_line_MHz": 2.07}}}, "ground_state": {"method": "r²SCAN+rVV10", "program": "dft", "energy_above_hull_meV_per_atom": 34, "magnetic_order": "ferromagnetic", "kind_of_order_is_decided_in_this_method": false}, "notes_on_the_results": {"notes": ["In 10²¹ V/m², Vzz comes out as −20.1 (asymmetry 0.12) at Pu. That isn't given as a value, since the f shell may be partly filled, and this calculation can't be relied on for which of its orbitals are filled.", "By Löwdin's projections, S1's p orbital along the axis of Vzz holds 1.53 electrons, and the two across it 1.56 each on average; S2's p orbital along the axis of Vzz holds 1.55 electrons, and the two across it 1.56 each on average; S3's p orbital along the axis of Vzz holds 1.58 electrons, and the two across it 1.54 each on average. These counts move charge from anions to cations, so they compare only between sites with like neighbours, and to about 0.03 electron. In our tests an imbalance of under 0.2 electron followed the gradient poorly.", "Where the asymmetry is near 1, Vzz's sign and axis say little.", "The remaining notes are on the crystal's structure and ground state.", "The ground state's moments on plutonium are the spins alone, without the orbital moments that spin–orbit coupling brings. The real moments on plutonium, and their order, may be quite different, or they may vanish.", "The magnetic order is undecided, since the lowest states are too close to rank with confidence. The spins lie 7.2 Å or more apart and hardly couple, so they would be paramagnetic at all but the lowest temperatures.", "The gap depends on the order: in r²SCAN+rVV10 and on the same k-points, another state, with opposed spins and no net moment, has a gap that is 0.06 eV wider."]}, "run_times": {"this_property": ["r²SCAN+rVV10 single point with electric field gradients (20 atoms, 72 k-points, spin-polarised): 1.9 min on 16 vCPUs (Intel Xeon).", "r²SCAN+rVV10 single point (20 atoms, 72 k-points, spin-polarised): 2.8 min on 16 vCPUs (Intel Xeon).", "Together these used 76 vCPU-minutes."]}}